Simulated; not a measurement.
{"formula": "GdZnTl", "space_group": "P6_3/mmc", "property": "Mössbauer parameters", "of": {"nucleus": "155Gd"}, "method": {"name": "r²SCAN", "program": "dft", "known_error": "In our tests its isomer shifts missed 17 measured ones by 0.02 mm/s on average, of a range of 0.7."}, "notes": ["The parameters are for atoms at rest. Velocities are for the γ ray of 86.5 keV. The coupling is eQVzz, for the ground level's tabulated quadrupole moment Q of +1270 mb (Stone, IAEA, INDC(NDS)-0833, 2021).", "The isomer shift is against a source in SmPd₃, from the density at the nucleus by a straight line that is fitted to the measured shifts of 17 sites. Thirteen of those sites are in closely related silicides, and none is in an oxide. In our tests on three metals, Vzz was 0.4 to 1.6 times the measured one.", "Spin–orbit coupling is left out, which can move the gradients at and beside Gd and Tl. In our tests it moved some heavy elements' by next to nothing, and Bi's in Bi₂Se₃ by over half.", "The gradients are those of the magnetic state, whose order, uneven filling of the orbitals or slight distortion can give a site a gradient or an asymmetry that the structure's symmetry forbids.", "The remaining notes are on the crystal's structure and ground state.", "A real form can lie above another if it is made at high pressure or temperature. DFT can also misrank two forms, as r²SCAN puts rutile above anatase, and hcp Co above bcc.", "r²SCAN can choose the wrong magnetic order in a metal."], "caution": "The crystal's structure or ground state is in some doubt; see the notes after the results.", "values": {"sites": {"Gd": {"isomer_shift_mm_per_s": 0.54, "quadrupole_coupling_mm_per_s": -2.6, "Vzz_1e21_V_per_m2": -5.91, "asymmetry": 0, "Vzz_axis": "along c (towards a neighbouring Gd)"}}}, "structure": {"cell": {"a": 4.704, "c": 7.272}, "sites": [["Gd", "2a", 0, 0, 0], ["Zn", "2c", "1/3", "2/3", 0.25], ["Tl", "2d", "1/3", "2/3", 0.75]], "relaxed_in": "r²SCAN", "starting_structure": "a calculated one from the Materials Project"}, "ground_state": {"method": "r²SCAN", "program": "dft", "energy_above_hull_meV_per_atom": 40, "magnetic_order": "ferromagnetic", "kind_of_order_is_decided_in_this_method": false}, "notes_on_the_results": {"notes": ["No hyperfine field is given, since in our tests at Eu and Gd its contact part was 3 to 8 times the whole measured field.", "The remaining notes are on the crystal's structure and ground state.", "The crystal lies 40 meV per atom above another structure of this formula, one from OQMD in space group P6_3mc.", "The magnetic order is undecided, since the lowest states are too close to rank with confidence."]}, "run_times": {"this_property": ["r²SCAN single point with electric field gradients, 2 runs (6 atoms, spin-polarised): 23 s (1,764 k-points) and 65 s (3,600 k-points) on 16 vCPUs (AMD EPYC)."]}}